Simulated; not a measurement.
{"formula": "HgFePuO6", "space_group": "P-31c", "property": "electric field gradients and quadrupole couplings", "method": {"name": "r²SCAN+U (U = 2.5 eV on Fe and 1 eV on Pu)", "program": "dft", "known_error": "These runs use the DFT code's usual PAW data, as the ground state did."}, "notes": ["The gradients are for atoms at rest. Vzz is the tensor's principal value of largest size. A coupling is the size of eQVzz/h, for the isotope's tabulated quadrupole moment Q (Stone, IAEA, INDC(NDS)-0833, 2021).", "Spin–orbit coupling is left out, which can move the gradients at and beside Hg and Pu. In our tests it moved some heavy elements' by next to nothing, and Bi's in Bi₂Se₃ by over half.", "We haven't compared a gradient at Hg with measurement, so the known error doesn't cover it.", "The gradients are those of the magnetic state, whose order, uneven filling of the orbitals or slight distortion can give a site a gradient or an asymmetry that the structure's symmetry forbids. Where it makes a site's atoms differ, the largest is given. An NQR line leaves out the hyperfine field of that order, which would split it.", "The remaining notes are on the crystal's structure and ground state.", "In our tests on oxides, the gap in r²SCAN with a U missed measured ones by 0.5 eV on average, and was about as often too wide as too narrow.", "r²SCAN+U can choose the wrong magnetic order, or give one to a crystal that really has none."], "caution": "The crystal's structure or ground state is in some doubt; see the notes after the results.", "structure": {"cell": {"a": 5.331, "c": 9.709}, "sites": [["Hg", "2b", 0, 0, 0], ["Fe", "2c", "1/3", "2/3", 0.25], ["Pu", "2d", "2/3", "1/3", 0.25], ["O", "12i", 0.0025, 0.3629, 0.6399]], "relaxed_in": "r²SCAN+U (U = 2.5 eV on Fe and 1 eV on Pu)", "starting_structure": "a calculated one from the Alexandria database"}, "values": {"sites": {"Hg": {"Vzz_1e21_V_per_m2": -1.65, "asymmetry": 0.0, "Vzz_axis": "along c", "isotope": "201Hg", "quadrupole_coupling_size_MHz": 15.4, "highest_NQR_line_MHz": 7.7}, "Fe": {"Vzz_1e21_V_per_m2": 2.27, "asymmetry": 0.0}, "Pu": {"Vzz_1e21_V_per_m2": null}, "O": {"Vzz_1e21_V_per_m2": -5.78, "asymmetry": 0.59, "isotope": "17O", "quadrupole_coupling_size_MHz": 3.58, "highest_NQR_line_MHz": 1.01}}}, "ground_state": {"method": "r²SCAN+U", "program": "dft", "energy_above_hull_meV_per_atom": 191, "magnetic_order": "ferromagnetic"}, "notes_on_the_results": {"notes": ["In 10²¹ V/m², Vzz comes out as +14.4 (asymmetry 0.00) at Pu. That isn't given as a value, since the f shell may be partly filled, and this calculation can't be relied on for which of its orbitals are filled.", "The remaining notes are on the crystal's structure and ground state.", "The ground state's moments on plutonium are the spins alone, without the orbital moments that spin–orbit coupling brings. The real moments on plutonium, and their order, may be quite different, or they may vanish.", "The electrons with a U may settle in several states, and this is the lowest that a search found in this cell."]}, "run_times": {"this_property": ["r²SCAN+U single point with electric field gradients (18 atoms, 196 k-points, spin-polarised): 67 s on 4 vCPUs (Intel Xeon)."]}}